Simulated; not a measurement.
{"formula": "Zr6As2O", "space_group": "C2/m", "property": "optical response and colour of a metal", "method": {"name": "r²SCAN", "program": "dft", "known_error": "In our tests on 21 metals, its reflectance near 633 nm missed the measured one by 4 percentage points in the median, but by 19 to 28 in copper, TiN and AuAl₂, and in an earlier test by 38 in VN."}, "notes": ["The spectrum is that of independent particles, without local fields or spin–orbit coupling. The free electrons' damping isn't calculated, but taken as 0.1 eV. The transitions between bands are smeared by 0.1 eV, and their lifetimes, which would smooth peaks and dips, are left out.", "A reflectance is a flat surface's at normal incidence, and the colour is that of its mirror reflection in daylight. They and ε are means over polarisations. The film is free-standing and has that mean ε, and the sunlight is AM1.5G. The sphere is far smaller than the wavelength, and a value for a range is a mean over photon energy.", "The lowest plasmon is taken as the first energy at which ε₁ rises through zero with an ε₂ under 2, or under 5 if that zero is sharp. The strongest peak of energy loss can lie far higher. Over 8 eV ε₁ often grazes zero, so the plasmon can be many eV wide, and another zero could have counted. Its energy hasn't been tested against measurement."], "values": {"unscreened_plasma_energy_of_free_electrons_eV": 2.76, "least_unscreened_plasma_energy_over_polarisations_eV": 1.99, "polarisation_of_plasmon_and_onset": "in the direction in which the crystal conducts best", "lowest_plasmon_eV": 17.66, "interband_onset_eV": null, "reflectance_percent": {"450 nm": 50, "550 nm": 53, "633 nm": 53, "650 nm": 53}, "permittivity_at_633_nm": {"ε1": 3.4, "ε2": 22}, "interband_ε2": {"0.5 eV": 64, "0.75 eV": 39, "1 eV": 29, "1.25 eV": 27, "1.5 eV": 23, "2 eV": 22, "3 eV": 13, "5 eV": 10}, "colour_CIELAB": {"L*": 78, "a*": -2, "b*": 2, "C*": 3}, "sunlight_absorbed_by_an_opaque_piece_percent": 45, "daylight_through_a_10_nm_film_percent": 21, "width_of_hyperbolic_range_eV": 0.0, "absorption_of_a_small_sphere_in_water_um2_per_um3": {"400 to 700 nm": 15, "700 to 1350 nm": 5.1}, "mean_interband_ε2_from_800_to_2500_nm": 34}, "structure": {"cell": {"a": 10.818, "b": 3.603, "c": 8.558, "beta": 92.08}, "sites": [["Zr", "4i", 0.0571, 0, 0.7471], ["Zr", "4i", 0.3624, 0, 0.5545], ["Zr", "4i", 0.3657, 0, 0.9565], ["As", "4i", 0.2434, 0, 0.2504], ["O", "2a", 0, 0, 0]], "relaxed_in": "r²SCAN", "starting_structure": "a calculated one, made by putting other elements into a structure from the Materials Project or the Crystallography Open Database and relaxing it with the learned potential PET-OMat"}, "ground_state": {"method": "r²SCAN", "program": "dft", "energy_above_hull_meV_per_atom": 38, "magnetic_order": "none"}, "notes_on_the_results": {"notes": ["The free electrons' plasma energy is 2.76 eV (3.1 nearly perpendicular to the ab plane, 3.1 along b and 2.0 at 4° from a). The plasmon is given for light polarised in the direction in which the crystal conducts best. That polarisation's ε₁ first rises through zero at 0.97 eV, but with an ε₂ of 33 that is too damped to count as a plasmon. The lowest zero that is sharp, or has little loss, is the plasmon at 17.66 eV.", "For light polarised in the direction in which the crystal conducts best, the ε₂ of the transitions between bands is already over 1 at 0.3 eV, the lowest energy that is looked at, so no onset is given. A clear window, in which it stays under 1 just above the plasmon, is looked for only where the plasmon lies under 5 eV.", "At 633 nm, depending on the polarisation, the reflectance runs from 49 to 56%, a contrast of 7 points.", "The absorption of a small sphere of it in water has no strong, clear peak between 0.5 and 5 eV, but rises to 47 μm² per μm³ by 5 eV. The sphere's plasmon needs ε₁ near −3.5 and a small ε₂.", "From 2.19 eV to 3.65 eV, ε₁ is negative for one polarisation and positive for another, and that is the widest of several such stretches. But to count as hyperbolic it has to be larger in size than ε₂ in both, and no such range is 0.05 eV wide. Within that stretch it comes nearest at 2.45 eV, where ε is −2.4 + 19i along b and 2.5 + 19i at 17° from c."]}, "run_times": {"this_property": ["r²SCAN single point with independent-particle optics (9 atoms, 400 k-points, 134 bands, k·p interpolation between the k-points): 1.8 min on 4 vCPUs (AMD EPYC)."]}}